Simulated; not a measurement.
{"formula": "Fr2LiCoF6", "space_group": "C2/m", "property": "magnetic ground state among collinear orders", "method": {"name": "r²SCAN+U (U = 2.3 eV on Co)", "program": "dft", "known_error": "On oxides and halides with a U in our tests, it told rightly whether a magnet has a net moment or is an antiferromagnet in 158 of 184, missed measured ordered moments by 0.3 μB on average, and gave an order to 10 of 11 that really have none."}, "notes": ["The moments are spins alone, and a site's is that within a sphere whose radius is about 0.4 of its atom's shortest bond.", "A label such as Co1 counts that element's sites, in the structure's order.", "The values with spin–orbit coupling rest on a further run, with no atom moved and the spins started along c. All the others leave it out.", "Nearly all the compounds of Fr from which the hull is built are copies of like elements' compounds, so a missing competing phase is likelier than usual.", "In our tests on five chlorides and bromides, the gap in r²SCAN with a U was up to 1.5 eV too narrow. We have tested no fluoride, whose gap may be several eV too narrow.", "With a U, an order of the d orbitals can distort a crystal far more than it really does."], "caution": "Some of these results are doubtful; see the notes after them.", "values": {"magnetic_order": "ferrimagnetic", "kind_of_order_is_decided_in_this_method": false, "net_moment_μB_per_formula_unit": 0.0, "site_moments_μB": {"Co1": 3.11, "Co2": -3.13, "F4": -0.12, "F2": -0.08, "F3": 0.08, "F1": 0.15}, "with_spin_orbit": {"sizes_of_spin_moments_μB": {"Co": 3.12, "F": 0.1}}, "without_it_on_the_same_k_points": {"sizes_of_spin_moments_μB": {"Co": 3.12, "F": 0.1}}, "list_of_orders": [{"order": "the ground state's order (spins opposed in all of the Co1–Co2 pairs at 6.02 Å and all at 6.44 Å)", "energy_meV_per_magnetic_atom": -0.2}, {"order": "spins opposed in half of the Co1–Co2 pairs at 6.02 Å and all at 6.44 Å", "energy_meV_per_magnetic_atom": -0.2}, {"order": "spins opposed in all of the Co1–Co2 pairs at 6.02 Å and none at 6.44 Å", "energy_meV_per_magnetic_atom": -0.2}, {"order": "spins opposed in half of the Co1–Co2 pairs at 6.02 Å and half at 6.44 Å", "energy_meV_per_magnetic_atom": -0.2}, {"order": "parallel spins", "energy_meV_per_magnetic_atom": 0}]}, "structure": {"cell": {"a": 11.562, "b": 6.064, "c": 10.391, "beta": 108.44}, "sites": [["Fr", "4i", 0.1385, 0, 0.3867], ["Fr", "4i", 0.2694, 0, 0.854], ["Li", "4i", 0.4599, 0, 0.221], ["Co", "2a", 0, 0, 0], ["Co", "2d", 0, 0.5, 0.5], ["F", "4i", 0.1643, 0, 0.0977], ["F", "4i", 0.3986, 0, 0.6215], ["F", "8j", 0.0306, 0.2386, 0.8822], ["F", "8j", 0.098, 0.2896, 0.622]], "relaxed_in": "r²SCAN+U (U = 2.3 eV on Co)", "starting_structure": "a guess, made by putting other elements into another crystal's structure, with its cell estimated from like compounds, by learned potentials and a fit to DFT's volumes"}, "ground_state": {"method": "r²SCAN+U", "program": "dft", "energy_above_hull_meV_per_atom": 10}, "notes_on_the_results": {"notes": ["By their coarse meshes of k-points, the list's energies can be several meV off.", "The lowest orders that were compared lie within 1 meV per magnetic atom of each other, so in this method the crystal would order only below about 10 K, if at all, unless other pairs of spins couple more strongly.", "The crystal's relaxation began in space group R-3m with 20 atoms in the primitive cell, and didn't keep that symmetry.", "The magnetic order is undecided, since the lowest states are too close to rank with confidence. One of them has a net moment of 4.0 μB per formula unit, and the values are for another. Its opposed Co moments are equal, as in an antiferromagnet, and it counts as ferrimagnetic only because no symmetry relates their sites. Spins are opposed in all of the Co1–Co2 pairs at 6.02 Å and in none of the Co1–Co1 pairs at 6.06 Å.", "This is the lowest state found from 15 collinear starts. The list's distances and energies, per Co, are from rougher runs with fewer k-points, on the structure relaxed from parallel spins. With the full k-points, and relaxed only where that promised a gain, this state lies 0.2 meV per Co below parallel spins. Relaxing this order promised next to no gain, so its structure is the one to which the parallel start relaxed. In the rougher runs, an opposed order at −0.2 meV per Co has a gap in r²SCAN+U that is 0.07 eV wider than parallel spins'. The list leaves out further states, from −0.2 up.", "The electrons with a U may settle in several states, and this is the lowest that a search found in this cell. The orbitals with a U have less symmetry than the starting structure, and the atoms were free to follow. A run that starts from free atoms' orbitals, with high parallel spins, ends instead in a metal. Before DFT's relaxation, which may have begun from a structure that a learned potential had relaxed, that lies 34 meV per atom above the lowest state that a search of the orbitals finds."]}}